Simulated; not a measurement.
{"formula": "CsK3Bi2O5", "space_group": "Cm", "property": "effective masses", "method": {"name": "r²SCAN without spin–orbit coupling or phonons, as the bare bands' conductivity masses, averaged over each edge's carriers at 300 K", "program": "The DFT code and BoltzTraP2 26.3.1"}, "notes": ["A carrier's mass is the harmonic mean over directions.", "The distance to the next band is the least at one k-point, among the states within 0.1 eV of the edge.", "Spin–orbit coupling on its heavy atoms can change the masses markedly.", "Coordinates of k are in the reciprocal axes of the conventional cell.", "The remaining notes are on the crystal's structure and ground state.", "With spin–orbit coupling a gap in r²SCAN is usually too narrow, so it needn't be nearer the real one than the gap without."], "caution": "Some of these results are doubtful; see the notes after them.", "values": {"electron_mass_mₑ": 1.4, "electron_masses_by_direction_mₑ": {"at 15° from [101]": 1.0, "at 5° from [10−1]": 1.4, "along b": 2.3}, "electron_density_of_states_mass_mₑ": 3.5, "effective_density_of_conduction_states_at_300_K_per_cm3": 1.6e+20, "conduction_bottom_at": "near k = (0.39, 0.34, −0.55)", "distance_to_the_next_conduction_band_eV": 0.25, "hole_mass_mₑ": 3.7, "hole_masses_by_direction_mₑ": {"at 5° from a": 1.7, "along b": 5.8, "at 5° from the normal to the ab plane": 14}, "hole_density_of_states_mass_mₑ": 3.9, "effective_density_of_valence_states_at_300_K_per_cm3": 1.9e+20, "valence_top_at": "zone-boundary point k = (1, 0, 0)", "distance_to_the_next_valence_band_eV": 0.22}, "structure": {"cell": {"a": 9.623, "b": 6.714, "c": 8.041, "beta": 99.76}, "sites": [["Cs", "2a", 0, 0, 0], ["K", "2a", 0.0116, 0, 0.5125], ["K", "2a", 0.3381, 0, 0.3802], ["K", "2a", 0.6631, 0, 0.6446], ["Bi", "2a", 0.3642, 0, 0.8364], ["Bi", "2a", 0.6712, 0, 0.2118], ["O", "2a", 0.5813, 0, 0.9498], ["O", "4b", 0.065, 0.2733, 0.2989], ["O", "4b", 0.3799, 0.226, 0.674]], "relaxed_in": "r²SCAN", "starting_structure": "a calculated one from the Open Quantum Materials Database"}, "ground_state": {"method": "r²SCAN", "program": "dft", "energy_above_hull_meV_per_atom": 43, "magnetic_order": "none"}, "notes_on_the_results": {"notes": ["The remaining notes are on the crystal's structure and ground state.", "Without spin–orbit coupling, a wide gap in r²SCAN of an oxide of Bi is typically within about 10% of the measured edge of absorption."], "on_the_method": {"known_error": "We have no test on bands as narrow as its holes', whose masses depend strongly on the functional, and whose real carriers often hop as small polarons."}}, "run_times": {"this_property": ["r²SCAN single point with band energies, 2 runs (11 atoms, 36 k-points): 13 s (bands at 1 k-point) and 34 s (bands at 58 k-points) on 4 vCPUs (Intel Xeon).", "r²SCAN single point with band energies, 4 runs (11 atoms, 36 k-points): from 11 s to 45 s (both of those: bands at 320 k-points) on 16 vCPUs, summing to 83 s.", "BoltzTraP2, band interpolation and Boltzmann transport (11 atoms, 6 bands, 569 irreducible k-points): 6 s on 4 vCPUs (Intel Xeon).", "Together these used 26 vCPU-minutes."]}}